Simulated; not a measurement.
{"formula": "KAs4O6I", "space_group": "P6/mmm", "property": "refractive index and optical absorption", "method": {"name": "r²SCAN+rVV10 by independent particles, moved to HSE06's gap, without excitons, local fields, phonons or spin–orbit coupling", "program": "dft", "known_error": "In our tests on 54 crystals with direct gaps over 1.2 eV, it missed the refractive index measured below the gap by 3% on average, while Abbe numbers were about a quarter too high, and absorption near the edge was often only half the measured."}, "notes": ["Local fields would lower the index and the absorption most for light polarised perpendicular to its layers. In our tests on four layered semiconductors, that index less the one within the layers was 0.2 to 0.6 too high, so a large birefringence may be half the real one, and a small one many times too small or of the wrong sign. If p, d or f levels of I form a band edge, spin–orbit coupling mixes them, which can brighten a weak or forbidden transition, though not one that parity forbids.", "The onsets share the error of HSE06's gap. In our tests on 150 semiconductors to which it gave 1 to 4 eV, HSE06 missed the measured gap by 0.3 eV on average, and was up to about 1 eV too narrow in ionic ones.", "The remaining notes are on the crystal's structure and ground state.", "The gap in r²SCAN+rVV10 is typically 20 to 30% too narrow, by our tests."], "caution": "Some of these results are doubtful; see the notes after them.", "structure": {"cell": {"a": 5.276, "c": 9.009}, "sites": [["K", "1a", 0, 0, 0], ["As", "4h", "1/3", "2/3", 0.2837], ["O", "6i", 0.5, 0, 0.1755], ["I", "1b", 0, 0, 0.5]], "relaxed_in": "r²SCAN+rVV10", "starting_structure": "a measured one from the Crystallography Open Database"}, "values": {"refractive_index_at_long_wavelengths": 2.05, "electronic_permittivity": 4.21, "refractive_index_at_589_nm": 2.12, "refractive_index_at_589_nm_by_polarisation": {"across c": 2.18, "along c": 2.0}, "birefringence_at_long_wavelengths": 0.159, "birefringence_at_589_nm": 0.184, "abbe_number": 20, "onset_of_direct_absorption_at_1_per_μm_eV": 4.29, "onset_above_band_gap_eV": 0.65, "onset_of_direct_absorption_at_10_per_μm_eV": 4.36, "direct_absorption_at_589_nm_per_μm": 0, "efficiency_of_an_ideal_solar_cell_0.5_μm_thick_by_direct_absorption_percent": 0.0}, "ground_state": {"method": "r²SCAN+rVV10", "program": "dft", "energy_above_hull_meV_per_atom": 0, "magnetic_order": "none"}, "notes_on_the_results": {"notes": ["Every transition is moved up by 0.63 eV, which makes the least direct gap 4.19 eV, as in HSE06. The band gap in HSE06 is 3.63 eV, and without phonons nothing is absorbed between the two.", "The transition across r²SCAN+rVV10's least direct gap, at Γ, is weak: its Kane energy 2|p|²/m is 0.91 eV, as a mean over polarisations (0.00 across c and 2.7 along c). That is summed over the 3 transitions within about 0.03 eV of the lowest. The first transition at that point whose mean Kane energy is 1 eV or more lies 1.00 eV higher.", "The polarisations' onsets lie close together: their spread, from where one reaches 1 per μm to where all do, is 0.06 eV.", "Up to 11 eV, the mean ε₂, smoothed, has peaks of 3.4 at 4.6 eV, 7.6 at 5.9 eV, 6.5 at 7.0 eV and 4.2 at 7.8 eV.", "Spin–orbit coupling, which is left out, narrows the least direct gap by 0.10 eV, and may move the onsets by as much."]}, "run_times": {"this_property": ["HSE06 single point with band energies (12 atoms, 32 k-points, bands at 2 k-points): 15 s on 16 vCPUs (AMD EPYC).", "r²SCAN+rVV10 single point with independent-particle optics, 2 runs (12 atoms, 81 k-points): 18 s (1 k-point for the optics, 24 empty bands) and 2.2 min (44 empty bands) on 4 vCPUs (AMD EPYC).", "Together these used 14 vCPU-minutes."]}}